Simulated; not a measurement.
{"formula": "Sr2Ca2CoFe3O12", "space_group": "Pm", "property": "orbital make-up of the electronic states", "method": {"name": "r²SCAN+U (U = 2.3 eV on Co and 2.5 eV on Fe), with Löwdin's projections of the states", "program": "our DFT code", "known_error": "In our tests on eleven compounds of Cr to Ni, VASP's U, which acts on other orbitals than our DFT code's, gave the d states 1 to 9 points more of the valence edge, in one made the lowest empty state another band's, and moved the d states' centre up by up to 0.4 eV and the anion's p down by up to 0.6 in the five where those were compared, while another choice of orbitals often changes a share by 10 to 60% of itself."}, "notes": ["Our DFT code projects the states on free atoms' orbitals, made orthogonal by Löwdin's method, and our own script averages over energy, so counts and shares are approximate.", "A shell's centre is the mean energy of the middle 80% of its filled states, over all its element's atoms, and its marks are the means around their 10% and 90% points. Its count includes its share of the bonds, so a formally empty shell has one too.", "What a shell has below the lowest energy that is counted, as in the 2s bands of N, O and F, is left out, so its count can be short.", "Energies are from the Fermi level, and states are counted down to −12 eV. A shell may have gaps between its marks, so its centre is a mean and needn't be a level. Weight in a distant band can pull a mark far out, and the centre too.", "The U lowers the filled states of the shell that it acts on and raises the empty ones, so these figures depend on its size.", "Densities of states are of both spins, and are converged to about 5%, except beside narrow peaks and in dips. Those at the Fermi level are averaged over about 0.1 eV, so beside a steep edge they take in its tail.", "The rest of the states lies in shells that aren't named, such as most elements' outer s, or in no orbital, as between the atoms. Most metals' empty p shells aren't projected on, so their neighbours' counts and shares take in part of that weight.", "The empty d shells of Sr and Ca are projected on for the shares, and not for the counts.", "The d shells of Sr and Ca are wide enough to take in part of the neighbours' states, so their weight at the Fermi level can be too high.", "The remaining notes are on the crystal's structure and ground state.", "r²SCAN+U can choose the wrong magnetic order, or give one to a crystal that really has none."], "caution": "The crystal's structure or ground state is in some doubt; see the notes after the results.", "structure": {"cell": {"a": 7.577, "b": 7.63, "c": 7.663, "beta": 89.71}, "sites": [["Sr", "1a", 0.0074, 0, 0.0021], ["Sr", "1a", 0.5032, 0, 0.0048], ["Sr", "1b", 0, 0.5, 0], ["Sr", "1b", 0.4807, 0.5, 0.5032], ["Ca", "1a", -0.0067, 0, 0.503], ["Ca", "1a", 0.4831, 0, 0.5044], ["Ca", "1b", -0.0207, 0.5, 0.4961], ["Ca", "1b", 0.4928, 0.5, 0.0012], ["Co", "2c", 0.2438, 0.2505, 0.7489], ["Fe", "2c", 0.2435, 0.2508, 0.2547], ["Fe", "2c", 0.7435, 0.2494, 0.2543], ["Fe", "2c", 0.7439, 0.2496, 0.7507], ["O", "1a", 0.2257, 0, 0.707], ["O", "1a", 0.2224, 0, 0.2892], ["O", "1a", 0.7648, 0, 0.2329], ["O", "1a", 0.7599, 0, 0.7723], ["O", "1b", 0.2726, 0.5, 0.2204], ["O", "1b", 0.2712, 0.5, 0.7889], ["O", "1b", 0.7276, 0.5, 0.2756], ["O", "1b", 0.7357, 0.5, 0.7274], ["O", "2c", 0.0058, 0.264, 0.7663], ["O", "2c", 0.2166, 0.2874, 0.4934], ["O", "2c", 0.2618, 0.224, 1.0122], ["O", "2c", 0.4834, 0.2302, 0.7283], ["O", "2c", 0.4942, 0.2254, 0.2801], ["O", "2c", 0.7204, 0.2743, -0.0004], ["O", "2c", 0.7672, 0.227, 0.5051], ["O", "2c", 0.9928, 0.2698, 0.2372]], "relaxed_in": "r²SCAN+U (U = 2.3 eV on Co and 2.5 eV on Fe)", "starting_structure": "a calculated one from the Materials Project"}, "values": {"filled_shells": {"Co 3d": {"electrons_per_atom": 6.7, "centre_eV": -5.18, "lower_mark_eV": -7.2, "upper_mark_eV": -1.7}, "Fe 3d": {"electrons_per_atom": 5.6, "centre_eV": -6.06, "lower_mark_eV": -7.5, "upper_mark_eV": -2.4}, "O 2p": {"electrons_per_atom": 5.1, "centre_eV": -2.69, "lower_mark_eV": -5.7, "upper_mark_eV": -0.9}}, "states_at_the_fermi_level_per_eV_per_atom": 0.13, "mean_states_per_eV_per_atom_in_ranges_from_the_fermi_level": {"−1.5 to 0 eV": 0.64, "−0.3 to 0 eV": 0.11, "0 to 0.3 eV": 0.11, "0 to 1.5 eV": 0.19}, "shares_at_the_fermi_level_percent": {"O 2p": 74, "Fe 3d": 15, "Co 3d": 6, "the rest": 5}, "states_at_the_fermi_level_per_eV_per_atom_of_its_element": {"Sr 4d": 0.003, "Ca 3d": 0.005, "Co 3d": 0.15, "Fe 3d": 0.13, "O 2p": 0.16}}, "ground_state": {"method": "r²SCAN+U", "program": "our DFT code", "energy_above_hull_meV_per_atom": 45, "magnetic_order": "ferromagnetic"}, "notes_on_the_results": {"notes": ["Within 1.5 eV of the Fermi level the density of states, per eV and atom and averaged over about 0.1 eV, is highest (1.14) at −1.40 eV. It stays above half of that from −2.98 to −0.63 eV, which reaches beyond those 1.5 eV. Within 1.5 eV of the Fermi level it is lowest (0.097) at +0.35 eV.", "The remaining notes are on the crystal's structure and ground state.", "The electrons with a U may settle in several states, and this is the lowest that a search found in this cell.", "The crystal comes out as a metal with its U, which suits insulators: a U favours moments, and an order of charges or orbitals that would open a gap can be missed."]}, "run_times": {"this_property": ["Our DFT code, r²SCAN+U single point with density of states, 2 runs (40 atoms, 5×5×5 k-mesh, 9×9×9 k-mesh for the density of states, spin-polarised): 15 to 18 min each on 16 vCPUs (AMD EPYC).", "Of these, the runs added for the analysis of the shells (methods run: r²SCAN+U) used 3.9 vCPU-hours.", "Of these, the runs added for the analysis of the Fermi level (methods run: r²SCAN+U) used 4.8 vCPU-hours.", "A calculation may also rest on runs that weren't added for it."]}}